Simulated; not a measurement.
{"formula": "K4RuO4", "space_group": "I4/m", "property": "Mössbauer parameters", "of": {"nucleus": "99Ru"}, "method": {"name": "r²SCAN", "program": "dft", "known_error": "In our tests its isomer shifts missed 11 measured ones by 0.06 mm/s on average, of a range of 1.9."}, "notes": ["The parameters are for atoms at rest. Velocities are for the γ ray of 89.4 keV. The coupling is eQVzz, for the excited level's tabulated quadrupole moment Q of +231 mb (Stone, IAEA, INDC(NDS)-0833, 2021).", "The hyperfine field rests on the calculated magnetic order, leaves out its orbital and dipolar parts, which can be as large, and isn't given as a value. In our tests on two oxides, with parallel spins, it was 0.9 and 2.9 times the measured one.", "The isomer shift is against Ru metal, from the density at the nucleus by a straight line that is fitted to the measured shifts of 11 sites. Four of those are complex ions, which we calculated in salts of our own choice. We haven't compared this nucleus's calculated couplings with measured ones.", "The gradients are those of the magnetic state, whose order, uneven filling of the orbitals or slight distortion can give a site a gradient or an asymmetry that the structure's symmetry forbids.", "The gradient at Ru depends on how its open d shell is filled, which spin–orbit coupling, left out here, can change. In our tests on four salts of Fe with nearly degenerate d orbitals, the splittings were mostly 1.6 to 3 times too large.", "The remaining notes are on the crystal's structure and ground state.", "r²SCAN can choose the wrong magnetic order, or give one to a crystal that really has none."], "caution": "The crystal's structure or ground state is in some doubt; see the notes after the results.", "values": {"sites": {"Ru": {"isomer_shift_mm_per_s": 0.36, "quadrupole_coupling_mm_per_s": 0.06, "Vzz_1e21_V_per_m2": 0.72, "asymmetry": 0.0, "Vzz_axis": "along c", "contact_hyperfine_field_T": null}}}, "structure": {"cell": {"a": 7.771, "c": 5.388}, "sites": [["K", "8h", 0.2052, 0.4074, 0], ["Ru", "2a", 0, 0, 0], ["O", "8h", 0.0742, 0.7676, 0]], "relaxed_in": "r²SCAN", "starting_structure": "a calculated one, made by putting other elements into a structure from the Materials Project or the Crystallography Open Database and relaxing it with the learned potential PET-OMat"}, "ground_state": {"method": "r²SCAN", "program": "dft", "energy_above_hull_meV_per_atom": 0, "magnetic_order": "antiferromagnetic"}, "notes_on_the_results": {"notes": ["At Ru the calculation gives a contact hyperfine field of size 27.8 T.", "By Löwdin's projections, Ru's d orbitals hold 6.35 electrons, and dxy + dx²−y² − (dxz + dyz)/2 − dz² is −1.19, with z along the axis of Vzz. These counts move charge from anions to cations, so they compare only between sites with like neighbours, and to about 0.03 electron. A positive imbalance makes Vzz more positive, but uneven p orbitals, which aren't counted, often outweigh it.", "The remaining notes are on the crystal's structure and ground state.", "Without a U, the gap in r²SCAN of a compound with moments on an open d shell can be several times too narrow.", "The ground state leaves out spin–orbit coupling, which is strong on Ru, and can change or remove the moments, and with them the order and any gap."]}, "run_times": {"this_property": ["r²SCAN single point with electric field gradients (18 atoms, 128 k-points, spin-polarised): 56 s on 16 vCPUs (Intel Xeon).", "r²SCAN single point (18 atoms, 128 k-points, spin-polarised): 62 s on 16 vCPUs (Intel Xeon).", "Together these used 31 vCPU-minutes."]}}